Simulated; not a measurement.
{"formula": "Sr2LuNbO6", "space_group": "P2_1/c", "property": "dielectric response", "method": {"name": "r²SCAN perturbation theory, at 0 K", "program": "dft", "known_error": "In our tests against measurements, in r²SCAN, electronic permittivities under 5, in transition metals' compounds, were typically 10% off (4 crystals), and static ones from 20 to 40 were 16% off (20, mostly measured at room temperature)."}, "notes": ["The indices and the reflectance, at normal incidence, hold well below the gap and above the vibrations, and the polarisability is by Clausius and Mossotti's relation. A single permittivity is a mean over directions, and the single index and the reflectance follow from the mean electronic permittivity. The principal indices are listed lowest first, and the birefringence is their spread.", "Tensors have x along a and y in the plane of a and b, and a Born tensor is that of the atom at its site's listed position, with a row for each direction of the field. An element's sites are numbered in the structure's order.", "The listed frequencies are harmonic, at Γ and transverse, with each degenerate set given once. Stability away from Γ wasn't calculated.", "The remaining notes are on the crystal's structure and ground state.", "In a wide-gap oxide of Ti, V, Nb, Ta, Mo or W, the gap in r²SCAN is typically 0 to 15% below the measured edge of absorption, by our tests."], "caution": "The crystal's structure or ground state is in some doubt; see the notes after the results.", "structure": {"cell": {"a": 5.774, "b": 5.826, "c": 10.004, "beta": 125.1}, "sites": [["Sr", "4e", 0.2569, 0.0327, 0.7498], ["Lu", "2a", 0, 0, 0], ["Nb", "2d", 0.5, 0, 0.5], ["O", "4e", 0.1878, 0.0193, 0.2625], ["O", "4e", 0.2648, 0.7023, 0.0383], ["O", "4e", 0.3402, 0.2255, 0.0407]], "relaxed_in": "r²SCAN", "starting_structure": "a calculated one from the Materials Project"}, "values": {"static_permittivity": 31.5, "electronic_permittivity": 4.33, "ionic_permittivity": 27.2, "refractive_index": 2.08, "principal_refractive_indices": [2.076, 2.08, 2.085], "birefringence": 0.009, "reflectance_below_the_gap": 0.123, "electronic_polarisability_Å3_per_formula_unit": 17.3, "static_permittivity_tensor": [[28.9, 0, -0.1], [0, 32.1, 0], [-0.1, 0, 33.4]], "electronic_permittivity_tensor": [[4.34, 0, -0.01], [0, 4.33, 0], [-0.01, 0, 4.31]], "born_charges_e": [{"site": "Sr", "mean": 2.49, "tensor": [[2.55, -0.13, -0.06], [-0.14, 2.48, 0.03], [0.04, 0.07, 2.46]]}, {"site": "Lu", "mean": 4.54, "tensor": [[4.54, -0.32, 0.47], [0.24, 4.54, 0.05], [-0.38, 0.13, 4.55]]}, {"site": "Nb", "mean": 6.84, "tensor": [[6.85, -0.25, -0.33], [0.09, 6.82, -0.09], [0.18, -0.11, 6.86]]}, {"site": "O1", "mean": -2.73, "tensor": [[-1.96, -0.01, -0.32], [-0.08, -1.76, 0.09], [-0.31, 0.1, -4.48]]}, {"site": "O2", "mean": -2.72, "tensor": [[-3.35, 1.31, 0.16], [1.31, -2.99, -0.1], [0.19, -0.07, -1.83]]}, {"site": "O3", "mean": -2.73, "tensor": [[-2.94, -1.29, 0.15], [-1.34, -3.41, 0.25], [0.17, 0.25, -1.84]]}], "infrared_active_frequencies_cm-1": [87, 88, 100, 104, 113, 115, 124, 139, 143, 169, 170, 176, 188, 195, 198, 233, 240, 244, 260, 276, 303, 310, 311, 318, 362, 376, 435, 497, 507, 510, 517, 523, 525], "permittivity_that_each_adds": [0.19, 0.75, 0.57, 0.55, 0.0, 0.1, 2.59, 1.23, 0.54, 4.0, 3.23, 4.85, 0.22, 0.48, 0.63, 0.03, 0.23, 0.19, 0.15, 0.67, 0.86, 0.9, 0.95, 1.31, 0.02, 0.01, 0.01, 0.02, 0.49, 0.18, 0.63, 0.01, 0.54], "other_optical_frequencies_cm-1": [100, 109, 117, 130, 138, 146, 149, 158, 175, 235, 262, 286, 339, 367, 403, 415, 422, 448, 555, 556, 562, 707, 776, 792], "highest_polar_longitudinal_frequency_cm-1": 712}, "ground_state": {"method": "r²SCAN", "program": "dft", "energy_above_hull_meV_per_atom": 0, "magnetic_order": "none"}, "notes_on_the_results": {"notes": ["Of the 27.2 that the ions add to the mean permittivity, 4.85 comes from the vibration at 176 cm⁻¹ (kinetic energy 58% O and 31% Lu), 4.00 from that at 169 cm⁻¹ (51% O, 31% Lu and 13% Nb) and 3.23 from that at 170 cm⁻¹ (52% Lu and 40% O). The lowest vibration that adds 0.1 or more is at 87 cm⁻¹ (44% Lu, 37% Sr and 13% O), and adds 0.19. The polar vibrations' mean frequency, weighted by what each adds and taken over inverse squares, is 164 cm⁻¹.", "The lowest optical vibration's kinetic energy is 44% Lu, 37% Sr and 13% O, and the highest one's 100% O.", "The structure's symmetry forbids piezoelectricity.", "The remaining notes are on the crystal's structure and ground state.", "Learned potentials relaxed some other structures of this formula and put them higher, and DFT didn't calculate them, so one may still be lower."]}, "run_times": {"this_property": ["r²SCAN DFPT Γ-point phonons, permittivity and Born charges with their ground state (20 atoms, 36 k-points, further k-points of its own for the field's response): 48 s on 16 vCPUs (AMD EPYC)."]}}